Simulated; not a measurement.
{"formula": "La2Au", "space_group": "C2/m", "property": "orbital make-up of the electronic states", "method": {"name": "r²SCAN, with Löwdin's projections of the states", "program": "our DFT code", "known_error": "In our tests on 61 crystals, our DFT code and VASP agreed within 0.05 eV on a centre and 1 point on a share nine times in ten, but another choice of orbitals often changes a share by 10 to 60% of itself, and typically moves a centre by 0.1 eV, or by 0.3 for an early metal's d and 0.7 for a metal's p."}, "notes": ["Our DFT code projects the states on free atoms' orbitals, made orthogonal by Löwdin's method, and our own script averages over energy, so counts and shares are approximate.", "A shell's centre is the mean energy of the middle 80% of its filled states, over all its element's atoms, and its marks are the means around their 10% and 90% points. Its count includes its share of the bonds, so a formally empty shell has one too.", "Energies are from the Fermi level, and states are counted down to −12 eV, or −17 for La 5d. A shell may have gaps between its marks, so its centre is a mean and needn't be a level. Weight in a distant band can pull a mark far out, and the centre too.", "Densities of states are of both spins, and are converged to about 5%, except beside narrow peaks and in dips. Those at the Fermi level are averaged over about 0.1 eV, so beside a steep edge they take in its tail.", "The rest of the states lies in shells that aren't named, such as most elements' outer s, or in no orbital, as between the atoms. Most metals' empty p shells aren't projected on, so their neighbours' counts and shares take in part of that weight.", "The d shell of La is wide enough to take in part of the neighbours' states, so its weight in the filled states and at the Fermi level can be too high.", "The f shell of La is empty in the free atom, so its count is mixed in from other states, and its weight in the filled states and at the Fermi level depends much on the projection.", "These states are calculated without spin–orbit coupling, which would split Au 5d."], "caution": "The crystal's structure or ground state is in some doubt; see the notes after the results.", "structure": {"cell": {"a": 12.135, "b": 3.973, "c": 8.974, "beta": 121.94}, "sites": [["La", "4i", 0.076, 0, 0.3528], ["La", "4i", 0.3418, 0, 0.9384], ["Au", "4i", 0.359, 0, 0.3411]], "relaxed_in": "r²SCAN", "starting_structure": "a calculated one from the Alexandria database"}, "values": {"filled_shells": {"La 5d": {"electrons_per_atom": 2.3, "centre_eV": -1.31, "lower_mark_eV": -4.8, "upper_mark_eV": -0.2}, "La 4f": {"electrons_per_atom": 0.1, "centre_eV": -1.41, "lower_mark_eV": -5.0, "upper_mark_eV": -0.1}, "Au 5d": {"electrons_per_atom": 9.5, "centre_eV": -4.97, "lower_mark_eV": -5.5, "upper_mark_eV": -4.5}}, "states_at_the_fermi_level_per_eV_per_atom": 0.83, "mean_states_per_eV_per_atom_in_ranges_from_the_fermi_level": {"−1.5 to 0 eV": 0.98, "−0.3 to 0 eV": 0.92, "0 to 0.3 eV": 0.96, "0 to 1.5 eV": 1.39}, "shares_at_the_fermi_level_percent": {"La 5d": 74, "La 4f": 8, "Au 5d": 2, "the rest": 16}, "states_at_the_fermi_level_per_eV_per_atom_of_its_element": {"La 5d": 0.92, "La 4f": 0.094, "Au 5d": 0.053}}, "ground_state": {"method": "r²SCAN", "program": "our DFT code", "energy_above_hull_meV_per_atom": 46, "magnetic_order": "none"}, "notes_on_the_results": {"notes": ["Within 1.5 eV of the Fermi level the density of states, per eV and atom and averaged over about 0.1 eV, is highest (1.90) at +1.10 eV. Within 1.5 eV of the Fermi level it is lowest (0.63) at −0.95 eV.", "The remaining notes are on the crystal's structure and ground state.", "The crystal lies 46 meV per atom above another structure of this formula, one from the Materials Project in space group Pnma."]}, "run_times": {"this_property": ["Our DFT code, r²SCAN single point with density of states (6 atoms, 10×10×10 k-mesh, 18×18×18 k-mesh for the density of states): 60 s on 16 vCPUs (AMD EPYC)."]}}